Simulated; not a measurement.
{"what": "The least recoil energy that knocks MoO off a surface, as in sputtering and in the ion step of plasma atomic layer etching", "surface": "Mo(110), with half a layer of O in threefold hollows (2×1)", "kick": "It's given to the group MoO, led by its Mo, with ligands that it shared with its neighbours, along the outward normal. All its atoms get the same velocity, whereas a real collision usually hits one. Of a recoil of the Mo alone, only 86% would be the motion of the group as a whole, so its threshold could be quite different.", "series": "Other records change the material, its ending, the modifier, its coverage, the kicked atoms or the angle.", "method": "Born–Oppenheimer molecular dynamics in plane-wave PAW DFT, with r²SCAN in VASP, a cutoff of 400 eV and no dipole correction. It has a shifted 2×2 mesh, Gaussian smearing of 0.2 eV, whose free energy it follows, and the PAW files Mo and O.", "search": "The kicked atoms are given one common velocity, and the rest start still, at 0 K. Velocity Verlet moves them on VASP's forces, with no thermostat and a time step that keeps each move under about 0.1 Å. As bonds stretch, the electrons are solved again from spin-polarised starts, and a lower state is taken. A trial near the threshold then goes back to about where that state became the lower. The energy that it still gains is added to the outward motion of the kicked atoms and their ligands. A trial ends once the leading atom has turned back, or has come clear, with whatever it carries, by 2.5 Å more than the covalent radii's sum and at least 4 Å, or by 0.8 Å less once it's over the whole slab and pulled by under 0.2 eV/Å. One that does neither in 1.6 ps or 700 steps, or that nears the slab's next image, counts as not leaving. One that is clear counts as leaving if it has energy to spare. That is its kinetic energy along the normal, less the binding that remains and the numerical drift of the total energy, of which a hot molecule, or one with atoms that weren't kicked, is charged only its rise's share. The binding comes from the slab and the fragment calculated apart, each neutral and as it stands. Kicks are tried until one that takes it off and one that doesn't lie within 6%. That assumes that a stronger kick never does less, which can fail where the atom runs into others or can take them with it. Where that seemed likely, a weaker kick was tried too.", "limits": "This is one site and one direction, and counts only the first flight. What leaves is taken to be neutral, and the electrons stay in their lowest state that was found. Their total spin is free to change, which a real flight may be too quick for, and would then cost more. There are no vibrations, which would spread the threshold, and no spin–orbit coupling, which would lower it for a heavy open-shell atom. It isn't the ion energy at which sputtering begins, since an ion passes on only part of its energy, and that has to be turned outwards.", "check_against_measurements": "Three thresholds in r²SCAN were checked against electron-beam damage. A threshold's largest part is the energy to free an atom, which was checked by 24 elements' cohesive energies, without zero-point or spin–orbit terms. In r²SCAN those are a mean of 0.36 eV (6%) off, and the differences between elements 0.51 eV (25%), of which 94% have the right sign. The three thresholds meet the marks that were set beforehand, but those differences miss theirs, of 20%, so a comparison between elemental solids is rough. Mo's own cohesive energy is 5.70 eV, 16.5% under the measured one (Kittel, 2005). Its bonds to other elements weren't checked.", "slab": "Mo₆₄O₈, over 112 Å². The slab was cut from the bulk crystal, with 4 atomic layers. The lowest 2 are held at the bulk's places. The pattern of O is borrowed from W(110). Its lattice is r²SCAN+rVV10's, from our DFT code. Its free atoms were relaxed in r²SCAN in VASP, to a largest force of 0.04 eV/Å.", "threshold_in_r²SCAN": {"eV": 11.4, "between_eV": [11.14, 11.75], "found": "as the middle of those two kicks, to within 2.7%", "the_Mo_leaves_just_above_it_as": "Mo", "note": "After a kick of 11.14 eV, MoO comes clear, but too slowly along the normal to get away. It then still has 0.8 eV of sideways motion, and wasn't followed further, so it might bounce off, and a kick under this threshold remove it in the end."}, "the_kicked_atoms": {"about": "In r²SCAN, before the kick. Bonds are judged by distance, up to 1.25 times the covalent radii's sum, but none is counted between a compound's cations, and only one for an H on a non-metal. Bader's charges scatter by about 0.1 e between like atoms.", "kicked_mass_Da": 111.9, "depth_of_the_Mo_under_the_highest_atom_Å": 1.2, "bonds_to_the_rest_Å": {"Mo–Mo": [2.57, 2.67, 2.7, 2.72, 2.72, 2.89, 3.04, 3.15, 3.16, 3.19], "O–Mo": [2.04, 2.08]}, "bonds_within_the_group_Å": {"Mo–O": [2.03]}, "Bader_charges_e": {"the_kicked_Mo": 0.34, "the_whole_group": -0.65, "mean_of_the_atoms_that_hold_it": {"Mo": 0.31}}}, "frozen_removal_energy": {"about": "The energy to take the kicked atoms far away with every atom frozen, theirs and the slab's, as single points on the r²SCAN structure. The slab and the free atoms are each neutral, and each the lowest that a few starting spins led to. The other methods start from r²SCAN's electronic states, and only rVV10 has long-range dispersion. Nothing relaxes, so it's more than a desorption energy.", "eV": {"r²SCAN": 9.95, "r²SCAN+rVV10": 10.45, "PBEsol": 11.27, "RPBE": 8.8}, "the_methods": "agree that it costs energy", "spread_eV": 2.48, "spread_%_of_r²SCAN's": 24.9, "moments_in_r²SCAN_μB": {"free MoO": 4, "the slab that is left": 0.24}}, "trials_in_r²SCAN": [{"kick_eV": 9.469, "outcome": "the Mo turned back", "after_fs": 249, "steps_calculated": 89, "highest_rise_of_the_group's_centre_Å": 3.58, "gained_by_changes_of_spin_state_eV": 0.01, "drift_of_the_total_energy_%_of_the_kick": 0.4}, {"kick_eV": 11.14, "outcome": "MoO comes clear, but would fall back", "after_fs": 277, "steps_calculated": 131, "highest_rise_of_the_group's_centre_Å": 4.45, "drift_of_the_total_energy_%_of_the_kick": 1.1}, {"kick_eV": 11.75, "outcome": "Mo leaves", "kicked_atoms_that_the_Mo_left_behind": ["O"], "after_fs": 171, "steps_calculated": 67, "highest_rise_of_the_group's_centre_Å": 4.17, "kinetic_energy_along_the_normal_eV": 1.22, "binding_that_remains_eV": 0.12, "spare_eV": 1.11, "gained_by_changes_of_spin_state_eV": 0.04, "drift_of_the_total_energy_%_of_the_kick": 0.0}, {"kick_eV": 12.19, "outcome": "Mo leaves", "kicked_atoms_that_the_Mo_left_behind": ["O"], "after_fs": 154, "steps_calculated": 61, "highest_rise_of_the_group's_centre_Å": 4.13, "kinetic_energy_along_the_normal_eV": 2.15, "binding_that_remains_eV": 0.12, "spare_eV": 2.01, "gained_by_changes_of_spin_state_eV": 0.04, "drift_of_the_total_energy_%_of_the_kick": 0.2}, {"kick_eV": 14.23, "outcome": "Mo leaves", "kicked_atoms_that_the_Mo_left_behind": ["O"], "after_fs": 129, "steps_calculated": 57, "highest_rise_of_the_group's_centre_Å": 4.05, "kinetic_energy_along_the_normal_eV": 3.86, "binding_that_remains_eV": 0.14, "spare_eV": 3.71, "gained_by_changes_of_spin_state_eV": 0.08, "drift_of_the_total_energy_%_of_the_kick": 0.1}], "the_slowest_flight_that_left": {"about": "In r²SCAN, after the kick of 11.75 eV. The rise, the kinetic energy and the pull are along the normal, for the centre of mass of the kicked atoms with any ligands that hung on them, less any that have broken away. Their moment is that within the PAW spheres, which hold only part of it.", "columns": ["fs", "rise_Å", "kinetic_energy_eV", "the_cell's_potential_energy_eV", "pull_back_eV_per_Å", "moment_μB"], "rows": [[13.11, 0.57, 10.03, 1.56, 4.59, 0.0], [25.83, 1.07, 7.73, 3.32, 4.45, 0.0], [39.84, 1.55, 6.06, 4.74, 3.37, 2.14], [55.45, 2.02, 4.33, 5.66, 4.13, 3.3], [77.83, 2.54, 2.5, 6.22, -0.49, 4.16], [97.75, 3.01, 3.72, 6.77, 1.55, 4.26], [121.32, 3.54, 2.04, 8.49, 3.4, 4.13], [156.7, 4.02, 0.47, 8.11, 1.05, 4.51]], "hardest_pull_eV_per_Å": 4.72, "at_a_rise_of_Å": 0.83, "as_Mo_comes_clear": {"angle_from_the_normal_deg": 33, "kinetic_energy_of_its_sideways_motion_eV": 0.5, "kinetic_energy_of_the_slab_eV": 1.69, "largest_move_of_an_atom_of_the_slab_Å": 0.26}}, "tests_of_the_method": {"The frozen removal energy in r²SCAN on a Γ-centred 3×3 mesh": {"eV": 10.11, "difference_eV": 0.16, "difference_%": 1.6}}, "structure": {"about": "In Å, with atoms counted from 0.", "cell": [[10.891, 0.0, 0.0], [-3.63, 10.268, 0.0], [0.0, 0.0, 21.8]], "symbols": ["Mo", "Mo", "Mo", "Mo", "Mo", "Mo", "Mo", "Mo", "Mo", "Mo", "Mo", "Mo", "Mo", "Mo", "Mo", "Mo", "Mo", "Mo", "Mo", "Mo", "Mo", "Mo", "Mo", "Mo", "Mo", "Mo", "Mo", "Mo", "Mo", "Mo", "Mo", "Mo", "Mo", "Mo", "Mo", "Mo", "Mo", "Mo", "Mo", "Mo", "Mo", "Mo", "Mo", "Mo", "Mo", "Mo", "Mo", "Mo", "Mo", "Mo", "Mo", "Mo", "Mo", "Mo", "Mo", "Mo", "Mo", "Mo", "Mo", "Mo", "Mo", "Mo", "Mo", "Mo", "O", "O", "O", "O", "O", "O", "O", "O"], "positions": [[0.908, 1.284, 2.0], [0.0, 3.851, 2.0], [-0.908, 6.418, 2.0], [-1.815, 8.985, 2.0], [3.63, 1.284, 2.0], [2.723, 3.851, 2.0], [1.815, 6.418, 2.0], [0.908, 8.985, 2.0], [6.353, 1.284, 2.0], [5.446, 3.851, 2.0], [4.538, 6.418, 2.0], [3.63, 8.985, 2.0], [9.076, 1.284, 2.0], [8.168, 3.851, 2.0], [7.261, 6.418, 2.0], [6.353, 8.985, 2.0], [1.815, 2.567, 4.223], [0.908, 5.134, 4.223], [0.0, 7.701, 4.223], [2.723, 0.0, 4.223], [4.538, 2.567, 4.223], [3.63, 5.134, 4.223], [2.723, 7.701, 4.223], [5.446, 0.0, 4.223], [7.261, 2.567, 4.223], [6.353, 5.134, 4.223], [5.446, 7.701, 4.223], [8.168, 0.0, 4.223], [-0.908, 2.567, 4.223], [-1.815, 5.134, 4.223], [-2.723, 7.701, 4.223], [0.0, 0.0, 4.223], [2.706, 3.873, 6.431], [1.796, 6.438, 6.433], [0.89, 9.007, 6.431], [3.611, 1.304, 6.433], [5.442, 3.86, 6.492], [4.536, 6.428, 6.492], [3.627, 8.994, 6.492], [6.351, 1.294, 6.492], [8.151, 3.873, 6.431], [7.242, 6.438, 6.433], [6.336, 9.007, 6.431], [9.057, 1.304, 6.433], [-0.004, 3.86, 6.492], [-0.91, 6.428, 6.492], [-1.819, 8.994, 6.492], [0.906, 1.294, 6.492], [3.508, 5.215, 8.633], [2.6, 7.783, 8.634], [5.323, 0.081, 8.633], [4.415, 2.649, 8.634], [6.392, 5.093, 8.713], [5.485, 7.661, 8.714], [4.577, 10.227, 8.713], [7.3, 2.527, 8.714], [8.954, 5.215, 8.634], [8.046, 7.784, 8.634], [10.769, 0.081, 8.634], [9.861, 2.649, 8.634], [0.947, 5.093, 8.713], [0.04, 7.661, 8.714], [-0.868, 10.228, 8.713], [1.855, 2.527, 8.714], [4.927, 6.048, 9.83], [4.019, 8.615, 9.831], [6.742, 0.914, 9.83], [5.834, 3.48, 9.831], [-0.519, 6.048, 9.83], [-1.426, 8.615, 9.83], [1.296, 0.914, 9.83], [0.389, 3.48, 9.831]], "held_atoms": [0, 1, 2, 3, 4, 5, 6, 7, 8, 9, 10, 11, 12, 13, 14, 15, 16, 17, 18, 19, 20, 21, 22, 23, 24, 25, 26, 27, 28, 29, 30, 31], "kicked_atoms": [48, 64], "direction_of_the_kick": [0, 0, 1], "moves_of_over_0.2_Å_by_the_end_of_the_trial_at_11.75_eV": {"Mo 48": [0.7, 0.41, 4.89], "Mo 49": [0.01, -0.17, 0.14], "Mo 52": [-0.17, 0.02, 0.13], "Mo 53": [-0.08, -0.03, 0.19], "O 64": [-0.1, 0.11, -0.16], "O 67": [-0.23, -0.02, 0.1]}}, "run_times": ["r²SCAN relaxation in VASP (72 atoms): 2,004 s on 32 vCPUs (AMD EPYC).", "single point in VASP (r²SCAN), 8 runs (70 to 72 atoms): 254 to 916 s each on 32 vCPUs (AMD EPYC, Intel Xeon).", "single points of a free atom or molecule in VASP, in several spin states (r²SCAN), 3 runs (1 to 2 atoms): 260 to 430 s each on 16 vCPUs (AMD EPYC).", "a leg of a r²SCAN trajectory in VASP, 23 runs (72 atoms): 1,056 to 10,535 s each on 32 vCPUs (AMD EPYC, Intel Xeon).", "single points in VASP (r²SCAN, r²SCAN+rVV10, PBEsol, RPBE), 2 runs (70 to 72 atoms): 422 to 462 s each on 32 vCPUs (AMD EPYC).", "single points of a free atom or molecule in VASP, in several spin states (r²SCAN, r²SCAN+rVV10, PBEsol, RPBE) (2 atoms): 349 s on 16 vCPUs (Intel Xeon).", "r²SCAN single point in VASP, with Bader's charges by critic2 (72 atoms): 345 s on 32 vCPUs (Intel Xeon)."]}